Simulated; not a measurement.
{"series": "on several surfaces: first WCl₅ dissociates at its bond to Cl; and in this step the fragment gives Cl to the face", "what_changes": "the surface", "about": "These values are gathered from the members' own records, and the series may have further members that aren't given here. A pair of members is compared in the methods that have both. The methods disagree on it if two put it in opposite orders, each by more than any stated margin, and it's otherwise too close to tell if one is within that margin. Signs are counted likewise. A percentage is null where the mean size is within the margin. Agreement between methods doesn't show that they're right.", "quantities": [{"quantity": "the barrier from the lowest earlier minimum on the surface to the saddle, in eV", "methods_and_checks": [{"for": ["bare Al(111)", "bare Cu(111)", "bare Ir(111)", "bare Mo(110)", "bare Pt(111)", "bare Ru(0001)", "bare Ta(110)", "bare W(110)"], "about": "Plane-wave PAW DFT on slabs in the DFT code, with no zero-point terms. A learned potential proposed the structures, r²SCAN+rVV10 converged them, and any other method is a single point on those. This sort of step hasn't been checked against measurements. Where 17 of our saddles' energies from the gas were set against experiments, mostly for small molecules on silicon and metals, r²SCAN+rVV10 was off by 0.38 eV on average (70% of their mean size), and too low in 16. On the same structures the error was 0.30 eV (55%) in rev-vdW-DF2, 0.28 eV (51%) in RPBE. RPBE has no dispersion term, so can put a state that dispersion binds, as it does a large adsorbed molecule, far too high. The methods' agreement is therefore also counted without it."}, {"for": ["bare Co(0001)", "bare Rh(111)"], "about": "Plane-wave PAW DFT on slabs in the DFT code, with no zero-point terms. A learned potential proposed the structures, r²SCAN+rVV10 converged them, and any other method is a single point on those. This sort of step hasn't been checked against measurements. Where 17 of our saddles' energies from the gas were set against experiments, mostly for small molecules on silicon and metals, r²SCAN+rVV10 was off by 0.38 eV on average (70% of their mean size), and too low in 16. On the same structures the error was 0.30 eV (55%) in rev-vdW-DF2, 0.28 eV (51%) in RPBE. The methods' agreement is therefore also counted without them."}], "members": [{"member": "bare Al(111)", "note": "Its own record lists a doubt. Its saddle is very loose, or another motion's.", "r²SCAN+rVV10": 0.62, "rev-vdW-DF2": 0.55, "RPBE": 0.37}, {"member": "bare Co(0001)", "note": "Its value was withheld."}, {"member": "bare Cu(111)", "r²SCAN+rVV10": 0.35, "rev-vdW-DF2": 0.3, "RPBE": 0.13}, {"member": "bare Ir(111)", "note": "No saddle was found, and the barrier is unknown."}, {"member": "bare Mo(110)", "note": "Its own record lists a doubt. It counts from a metastable form of the surface, which other members may not.", "r²SCAN+rVV10": 0.17, "rev-vdW-DF2": 0.16, "RPBE": 0.23}, {"member": "bare Pt(111)", "note": "Its own record lists a doubt.", "r²SCAN+rVV10": 0.14, "rev-vdW-DF2": 0.18, "RPBE": 0.07}, {"member": "bare Rh(111)", "note": "Its own record lists a doubt.", "r²SCAN+rVV10": 0.19, "rev-vdW-DF2": 0.21, "RPBE": 0.26}, {"member": "bare Ru(0001)", "note": "Its value was withheld."}, {"member": "bare Ta(110)", "note": "Its own record lists a doubt. It counts from a metastable form of the surface, which other members may not.", "r²SCAN+rVV10": 0.01, "rev-vdW-DF2": 0.0, "RPBE": -0.01}, {"member": "bare W(110)", "note": "Its own record lists a doubt.", "r²SCAN+rVV10": 0.0, "rev-vdW-DF2": 0.01, "RPBE": 0.01}], "agreement": {"margin": 0.03, "rev-vdW-DF2 against r²SCAN+rVV10": {"on_each_member's_sign": {"agree": 5, "disagree": 0, "too_close_to_tell": 2}, "on_each_pair's_order": {"agree": 17, "disagree": 0, "too_close_to_tell": 4}, "mean_difference": -0.01, "mean_absolute_difference_as_percent_of_the_mean_size": 14.2, "mean_absolute_difference_in_changes_between_members_as_percent_of_their_mean_size": 18.9}, "RPBE against r²SCAN+rVV10": {"on_each_member's_sign": {"agree": 5, "disagree": 0, "too_close_to_tell": 2}, "on_each_pair's_order": {"agree": 16, "disagree": 2, "too_close_to_tell": 3}, "mean_difference": -0.06, "mean_absolute_difference_as_percent_of_the_mean_size": 47.3, "mean_absolute_difference_in_changes_between_members_as_percent_of_their_mean_size": 61.8}}}, {"quantity": "the largest rise on the whole way from the reactants to the products, any desorption included, in eV", "methods_and_checks": [{"for": ["bare Al(111)", "bare Cu(111)", "bare Ir(111)", "bare Mo(110)", "bare Pt(111)", "bare Ru(0001)", "bare Ta(110)", "bare W(110)"], "about": "Plane-wave PAW DFT on slabs in the DFT code, with no zero-point terms. A learned potential proposed the structures, r²SCAN+rVV10 converged them, and any other method is a single point on those. This sort of step hasn't been checked against measurements. Where 17 of our saddles' energies from the gas were set against experiments, mostly for small molecules on silicon and metals, r²SCAN+rVV10 was off by 0.38 eV on average (70% of their mean size), and too low in 16. On the same structures the error was 0.30 eV (55%) in rev-vdW-DF2, 0.28 eV (51%) in RPBE. RPBE has no dispersion term, so can put a state that dispersion binds, as it does a large adsorbed molecule, far too high. The methods' agreement is therefore also counted without it."}, {"for": ["bare Co(0001)", "bare Rh(111)"], "about": "Plane-wave PAW DFT on slabs in the DFT code, with no zero-point terms. A learned potential proposed the structures, r²SCAN+rVV10 converged them, and any other method is a single point on those. This sort of step hasn't been checked against measurements. Where 17 of our saddles' energies from the gas were set against experiments, mostly for small molecules on silicon and metals, r²SCAN+rVV10 was off by 0.38 eV on average (70% of their mean size), and too low in 16. On the same structures the error was 0.30 eV (55%) in rev-vdW-DF2, 0.28 eV (51%) in RPBE. The methods' agreement is therefore also counted without them."}], "members": [{"member": "bare Al(111)", "note": "Its own record lists a doubt. Its saddle is very loose, or another motion's.", "r²SCAN+rVV10": 0.62, "rev-vdW-DF2": 0.55, "RPBE": 0.37}, {"member": "bare Co(0001)", "note": "Its value was withheld."}, {"member": "bare Cu(111)", "r²SCAN+rVV10": 0.35, "rev-vdW-DF2": 0.3, "RPBE": 0.13}, {"member": "bare Ir(111)", "note": "No saddle was found, and the barrier is unknown."}, {"member": "bare Mo(110)", "note": "Its own record lists a doubt. It counts from a metastable form of the surface, which other members may not.", "r²SCAN+rVV10": 0.17, "rev-vdW-DF2": 0.16, "RPBE": 0.23}, {"member": "bare Pt(111)", "note": "Its own record lists a doubt.", "r²SCAN+rVV10": 0.14, "rev-vdW-DF2": 0.18, "RPBE": 0.07}, {"member": "bare Rh(111)", "note": "Its own record lists a doubt.", "r²SCAN+rVV10": 0.19, "rev-vdW-DF2": 0.21, "RPBE": 0.26}, {"member": "bare Ru(0001)", "note": "Its value was withheld."}, {"member": "bare Ta(110)", "note": "Its own record lists a doubt. It counts from a metastable form of the surface, which other members may not.", "r²SCAN+rVV10": 0.01, "rev-vdW-DF2": 0.0, "RPBE": -0.01}, {"member": "bare W(110)", "note": "Its own record lists a doubt.", "r²SCAN+rVV10": 0.0, "rev-vdW-DF2": 0.01, "RPBE": 0.01}], "agreement": {"margin": 0.03, "rev-vdW-DF2 against r²SCAN+rVV10": {"on_each_member's_sign": {"agree": 5, "disagree": 0, "too_close_to_tell": 2}, "on_each_pair's_order": {"agree": 17, "disagree": 0, "too_close_to_tell": 4}, "mean_difference": -0.01, "mean_absolute_difference_as_percent_of_the_mean_size": 14.2, "mean_absolute_difference_in_changes_between_members_as_percent_of_their_mean_size": 18.9}, "RPBE against r²SCAN+rVV10": {"on_each_member's_sign": {"agree": 5, "disagree": 0, "too_close_to_tell": 2}, "on_each_pair's_order": {"agree": 16, "disagree": 2, "too_close_to_tell": 3}, "mean_difference": -0.06, "mean_absolute_difference_as_percent_of_the_mean_size": 47.3, "mean_absolute_difference_in_changes_between_members_as_percent_of_their_mean_size": 61.8}}}, {"quantity": "the reaction energy, in eV", "methods_and_checks": [{"for": ["bare Al(111)", "bare Cu(111)", "bare Ir(111)", "bare Mo(110)", "bare Pt(111)", "bare Ru(0001)", "bare Ta(110)", "bare W(110)"], "about": "Plane-wave PAW DFT on slabs in the DFT code, with no zero-point terms. A learned potential proposed the structures, r²SCAN+rVV10 converged them, and any other method is a single point on those. This sort of step hasn't been checked against measurements. Where 17 of our saddles' energies from the gas were set against experiments, mostly for small molecules on silicon and metals, r²SCAN+rVV10 was off by 0.38 eV on average (70% of their mean size), and too low in 16. On the same structures the error was 0.30 eV (55%) in rev-vdW-DF2, 0.28 eV (51%) in RPBE. RPBE has no dispersion term, so can put a state that dispersion binds, as it does a large adsorbed molecule, far too high. The methods' agreement is therefore also counted without it."}, {"for": ["bare Co(0001)", "bare Rh(111)"], "about": "Plane-wave PAW DFT on slabs in the DFT code, with no zero-point terms. A learned potential proposed the structures, r²SCAN+rVV10 converged them, and any other method is a single point on those. This sort of step hasn't been checked against measurements. Where 17 of our saddles' energies from the gas were set against experiments, mostly for small molecules on silicon and metals, r²SCAN+rVV10 was off by 0.38 eV on average (70% of their mean size), and too low in 16. On the same structures the error was 0.30 eV (55%) in rev-vdW-DF2, 0.28 eV (51%) in RPBE. The methods' agreement is therefore also counted without them."}], "members": [{"member": "bare Al(111)", "note": "Its own record lists a doubt.", "r²SCAN+rVV10": 0.25, "rev-vdW-DF2": -0.49, "RPBE": -0.15}, {"member": "bare Co(0001)", "r²SCAN+rVV10": -0.21, "rev-vdW-DF2": -0.21, "RPBE": -0.12}, {"member": "bare Cu(111)", "r²SCAN+rVV10": 0.28, "rev-vdW-DF2": 0.2, "RPBE": 0.0}, {"member": "bare Ir(111)", "r²SCAN+rVV10": -0.18, "rev-vdW-DF2": -0.14, "RPBE": -0.05}, {"member": "bare Mo(110)", "note": "Its own record lists a doubt. It counts from a metastable form of the surface, which other members may not.", "r²SCAN+rVV10": -0.04, "rev-vdW-DF2": 0.0, "RPBE": 0.13}, {"member": "bare Pt(111)", "note": "Its own record lists a doubt.", "r²SCAN+rVV10": -0.08, "rev-vdW-DF2": 0.05, "RPBE": -0.01}, {"member": "bare Rh(111)", "note": "Its own record lists a doubt.", "r²SCAN+rVV10": -0.26, "rev-vdW-DF2": -0.19, "RPBE": -0.08}, {"member": "bare Ru(0001)", "note": "Its own record lists a doubt. It counts from a metastable form of the surface, which other members may not.", "r²SCAN+rVV10": -0.58, "rev-vdW-DF2": -0.52, "RPBE": -0.45}, {"member": "bare Ta(110)", "note": "Its own record lists a doubt. It counts from a metastable form of the surface, which other members may not.", "r²SCAN+rVV10": -0.6, "rev-vdW-DF2": -0.58, "RPBE": -0.63}, {"member": "bare W(110)", "note": "Its own record lists a doubt.", "r²SCAN+rVV10": 0.07, "rev-vdW-DF2": 0.16, "RPBE": 0.15}], "agreement": {"margin": 0.03, "rev-vdW-DF2 against r²SCAN+rVV10": {"on_each_member's_sign": {"agree": 7, "disagree": 2, "too_close_to_tell": 1}, "on_each_pair's_order": {"agree": 33, "disagree": 7, "too_close_to_tell": 5}, "mean_difference": -0.037, "mean_absolute_difference_as_percent_of_the_mean_size": 49.8, "mean_absolute_difference_in_changes_between_members_as_percent_of_their_mean_size": 59.3}, "RPBE against r²SCAN+rVV10": {"on_each_member's_sign": {"agree": 6, "disagree": 2, "too_close_to_tell": 2}, "on_each_pair's_order": {"agree": 30, "disagree": 8, "too_close_to_tell": 7}, "mean_difference": 0.014, "mean_absolute_difference_as_percent_of_the_mean_size": 61.2, "mean_absolute_difference_in_changes_between_members_as_percent_of_their_mean_size": 58.5}}}]}